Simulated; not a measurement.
{"formula": "CaS3O10", "space_group": "P2_1/c", "property": "point defect", "of": {"defect": "C on O's site", "site": ["O", "4e", 0.1784, 0.6497, 0.3488]}, "method": {"name": "r²SCAN supercell at one k-point, searched from several starting structures in PBEsol, corrected for its size, and set against HSE06's band edges", "program": "VASP 6.6.1, with our DFT code for the band edges and the permittivity, and pydefect 0.10.1 for the correction", "known_error": "Twenty-four acceptors' levels were 0.26 eV from measured ones on average, and mostly too deep; formation energies were 0.5 eV off for Schottky and Frenkel pairs, nearly all in halides, and a like calculation of neutral oxygen vacancies was 0.8 eV off."}, "notes": ["O₂ is taken as no richer than at 1000 K and 1 bar, and all else is at 0 K.", "The remaining notes are on the crystal's structure and ground state.", "The gap in r²SCAN is typically 20 to 30% too narrow, by our tests."], "caution": "Some of these results are doubtful; see the notes after them.", "structure": {"cell": {"a": 8.425, "b": 9.075, "c": 12.935, "beta": 128.83}, "sites": [["Ca", "4e", 0.2259, 0.2253, 0.0228], ["S", "4e", 0.0556, 0.0763, 0.2128], ["S", "4e", 0.2961, 0.612, 0.1388], ["S", "4e", 0.3533, 0.6645, 0.502], ["O", "4e", 0.0078, 0.5759, 0.6728], ["O", "4e", 0.0918, 0.6552, 0.0795], ["O", "4e", 0.1182, 0.1609, 0.1497], ["O", "4e", 0.1646, 0.1045, 0.3511], ["O", "4e", 0.1784, 0.6497, 0.3488], ["O", "4e", 0.3196, 0.5644, 0.5716], ["O", "4e", 0.328, 0.0423, 0.6338], ["O", "4e", 0.3299, 0.6721, 0.0273], ["O", "4e", 0.4526, 0.6863, 0.26], ["O", "4e", 0.4608, 0.1578, 0.9793]], "relaxed_in": "r²SCAN", "starting_structure": "a calculated one from the Materials Project"}, "values": {"host_band_gap_eV": 7.28, "stable_charges": [2, 1, 0], "further_charges_may_be_stable": true, "transition_levels": [{"charges": "+2/+1", "above_valence_band_eV": 0.83, "below_conduction_band_eV": 6.44}, {"charges": "+1/0", "above_valence_band_eV": 2.75, "below_conduction_band_eV": 4.53}], "formation_energy_with_fermi_level_at_valence_band_top_eV": {"+2": 0.03, "+1": 0.87, "0": 3.62}, "formation_energy_with_fermi_level_in_mid_gap_eV": null, "growth_for_these_energies": {"favours_the_defect": "most", "chemical_potentials_from_elements_at_0_K_eV": {"C": -0.93, "O": -1.58}, "in_equilibrium_with": ["elemental S", "solid CaS₂O₇ (structure by analogy)", "solid CO₂ from the Materials Project"]}, "unpaired_electrons": {"+2": 0, "+1": 1, "0": 0}}, "ground_state": {"method": "r²SCAN", "program": "our DFT code", "energy_above_hull_meV_per_atom": 0, "magnetic_order": "none"}, "notes_on_the_results": {"notes": ["Charges from +2 to −2 were calculated, in a supercell of 112 atoms whose images lie 12.4 Å apart. There, at one mean-value k-point, away from Γ, VASP relaxed 21 defect structures with PBEsol, and then, with r²SCAN, the best at each charge that the defect held. A relaxation stops, often at its first step in the second functional, once it is predicted to gain under 4 meV more in the first or 8 meV in the second, and that gain is counted. One that runs out of steps may have up to 50 meV left. The size correction (after Kumagai and Oba) uses a static permittivity of 5.3 to 6.1 by axis. Of three sites it is on the one that is lowest at a charge of −2, by 1.83 and 2.32 eV in PBEsol. Its other charges were started only there, and on another site its levels may differ. Of the ten sites that O has, only three were calculated.", "Aligned by the mean electrostatic potential, HSE06's valence-band top lies 0.86 eV below r²SCAN's, and its conduction-band bottom 0.53 eV above r²SCAN's, whose gap is 5.89 eV with the supercell's settings. Unless it is said below, a deep level stays put while those edges move, so its depth changes by that edge's shift.", "At a charge of −2, it has 2 O at 1.24 to 1.27 Å and 1 S at 1.88 Å, where O had 2 S at 1.57 to 1.73 Å (of which 1 S is now 3.10 Å away), and lies 1.7 Å off the site, and 2 O atoms have moved 1.8 Å off their sites. At a charge of −1, with one unpaired electron and 96% of the atoms' spin on one S and two O, it has 2 O at 1.17 Å, where O had 2 S at 1.57 to 1.73 Å (of which 2 S are now 3.26 to 3.31 Å away), and lies 2.3 Å off the site, and one O atom has moved 2.5 Å off its site. At a charge of 0, it has 2 O at 1.21 Å, where O had 2 S at 1.57 to 1.73 Å (of which 2 S are now 2.11 to 3.08 Å away), and lies 1.2 Å off the site, and one O atom has moved 1.9 Å towards the defect's site. At a charge of +1, with one unpaired electron and 94% of the atoms' spin on one S and three O, it has 2 O at 1.16 Å, where O had 2 S at 1.57 to 1.73 Å (of which 2 S are now 3.33 to 3.46 Å away), and lies 2.3 Å off the site, and one O atom has moved 2.5 Å off its site. At a charge of +2, it has 2 O at 1.18 to 1.41 Å, where O had 2 S at 1.57 to 1.73 Å (of which 2 S are now 1.88 to 3.32 Å away), and lies 1.2 Å off the site, and one O atom has moved 1.8 Å off its site.", "The following capture's numbers are only for information, and aren't settled, since the energy of one of its two charges isn't. At a charge of 0 the defect can capture an electron from the conduction-band bottom, which frees 4.23 eV. The atoms then move, by 10.3 amu^½ Å in mass-weighted distance, and give 2.07 eV to phonons, so the emission peaks at 2.16 eV. Of that relaxation, 0.41 eV is the correction for the cell's size, mostly for the ions' polarisation beyond it. The motion and its forces are only those within the cell. By the forces that set off that motion, the phonons' mean energy is 62 meV, and so the Huang–Rhys factor is 33. That makes the band 0.85 eV wide at half its height in the cold, and 0.93 eV at 300 K. The two states' parabolas cross 0.56 eV up, which is the classical barrier to capture without light. Any error in HSE06's gap passes into these energies.", "At a charge of +2 at least one starting structure didn't settle, or rearranged the whole cell, and is left out.", "At a charge of −1, but for the move of the conduction-band bottom to HSE06's, electrons are bound hardly more deeply than in the perfect crystal, if at all, and may lie on the host. So that charge isn't counted. Whether a charge more negative than 0 is stable isn't known, since that turns on an energy that this method can't give.", "These numbers aren't settled, and are only for information. With the Fermi level at the valence-band top, the formation energy came out at 6.67 eV at a charge of −1 and 11.17 eV at −2. Counted from the valence-band top, the runs put the level (0/−1) at 3.05 eV and the level (−1/−2) at 4.50 eV. In mid-gap the formation energy came out at 3.03 eV.", "The level (+2/+1) lies inside r²SCAN's own valence band, and would leave the gap if it moved with that edge to HSE06's. By this method, the last hole at a charge of +2 is bound hardly more deeply, if at all, than one that traps itself in the perfect crystal, which gains 1.12 eV with its self-interaction avoided. So it may belong or pass to the host, and that charge may not be stable. At a charge of −1 and +1 it has moved so far that it is really an interstitial beside a vacancy. Only the nearest neighbours are listed, so longer bonds may be left out. HSE06 often makes so wide a gap too narrow, by a few tenths of an eV or, in the widest, by over 2 eV, so levels may lie further from one edge or both than is given, and one just inside the true gap may be missed. The edges' error also passes into the formation energies of charged states, and of those with a shallow or localised carrier."]}, "run_times": {"this_property": ["Our DFT code, r²SCAN single point (56 atoms, 12 k-points): 20 s on 4 vCPUs (Intel Xeon 6975P-C).", "Our DFT code, HSE06 single point with band energies (56 atoms, 8 k-points, bands at 1 k-point): 3.1 min on 32 vCPUs (AMD EPYC).", "Our DFT code, r²SCAN single point with band energies (56 atoms, 36 k-points, bands at 4 k-points): 16 s on 16 vCPUs (AMD EPYC).", "Our DFT code, r²SCAN DFPT Γ-point phonons, permittivity and Born charges with their ground state (56 atoms, 12 k-points, further k-points of its own for the field's response): 3.6 min on 16 vCPUs (AMD EPYC).", "pydefect, finite-size charge corrections, 22 runs: 2 to 3 s each on 4 vCPUs (AMD EPYC), summing to 48 s.", "Its runs, timed or not, include those on the perfect crystal, and any on an element, but not those behind its hull of competing phases."]}}